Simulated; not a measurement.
{"formula": "SrZrN2", "space_group": "P4/nmm", "property": "electronic permittivity and Born charges", "method": {"name": "HSE06 perturbation theory, with the ions held, on the structure from r²SCAN", "program": "dft", "known_error": "In our tests of HSE06 on 19 crystals without moments, the electronic permittivity was typically 2% from the measured one, and at worst 35% too low."}, "notes": ["The indices and the reflectance, at normal incidence, hold well below the gap and above the vibrations, and the polarisability is by Clausius and Mossotti's relation. A single permittivity is a mean over directions, and the single index and the reflectance follow from the mean electronic permittivity. The principal indices are listed lowest first, and the birefringence is their spread.", "Tensors have x along a and y in the plane of a and b, and a Born tensor is that of the atom at its site's listed position, with a row for each direction of the field. An element's sites are numbered in the structure's order.", "The structure's stability wasn't tested in HSE06.", "The remaining notes are on the crystal's structure and ground state.", "The gap in r²SCAN is typically 20 to 30% too narrow, by our tests."], "structure": {"origin_choice": 2, "cell": {"a": 4.056, "c": 8.275}, "sites": [["Sr", "2c", 0.25, 0.25, 0.3579], ["Zr", "2c", 0.25, 0.25, 0.9052], ["N", "2a", 0.75, 0.25, 0], ["N", "2c", 0.25, 0.25, 0.6626]], "relaxed_in": "r²SCAN", "starting_structure": "a calculated one from the Materials Project"}, "values": {"electronic_permittivity": 5.81, "refractive_index": 2.41, "principal_refractive_indices": [2.393, 2.393, 2.446], "birefringence": 0.053, "reflectance_below_the_gap": 0.171, "electronic_polarisability_Å3_per_formula_unit": 10.0, "electronic_permittivity_tensor": [[5.73, 0, 0], [0, 5.73, 0], [0, 0, 5.98]], "born_charges_e": [{"site": "Sr", "mean": 2.52, "tensor": [[2.31, 0, 0], [0, 2.31, 0], [0, 0, 2.93]]}, {"site": "Zr", "mean": 4.08, "tensor": [[4.34, 0, 0], [0, 4.34, 0], [0, 0, 3.54]]}, {"site": "N1", "mean": -3.55, "tensor": [[-4.42, 0, 0], [0, -4.42, 0], [0, 0, -1.81]]}, {"site": "N2", "mean": -3.05, "tensor": [[-2.24, 0, 0], [0, -2.24, 0], [0, 0, -4.66]]}]}, "ground_state": {"method": "r²SCAN", "program": "dft", "energy_above_hull_meV_per_atom": 0, "magnetic_order": "none"}, "run_times": {"this_property": ["HSE06 single point (8 atoms, 36 k-points): 11 s on 16 vCPUs (Intel Xeon).", "HSE06 DFPT permittivity and Born charges with their ground state (8 atoms, 36 k-points, 144-point k-mesh for the field's response in a reduced basis, 600-point k-mesh for the sum of the electric susceptibility, 18-point k-mesh for the exact exchange in that response): 4.7 min on 32 vCPUs (Intel Xeon).", "Together these used 2.5 vCPU-hours."]}}